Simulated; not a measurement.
{"formula": "C21H14O2S", "space_group": "P2_1", "property": "orbital make-up of the electronic states", "method": {"name": "r²SCAN+rVV10, with Löwdin's projections of the states", "program": "our DFT code", "known_error": "In our tests on 61 crystals, our DFT code and VASP agreed within 0.05 eV on a centre and 1 point on a share nine times in ten, but another choice of orbitals often changes a share by 10 to 60% of itself, and typically moves a centre by 0.1 eV, or by 0.3 for an early metal's d and 0.7 for a metal's p."}, "notes": ["Our DFT code projects the states on free atoms' orbitals, made orthogonal by Löwdin's method, and our own script averages over energy, so counts and shares are approximate.", "A shell's centre is the mean energy of the middle 80% of its filled states, over all its element's atoms, and its marks are the means around their 10% and 90% points. Its count includes its share of the bonds, so a formally empty shell has one too.", "What a shell has below the lowest energy that is counted, as in the 2s bands of N, O and F, is left out, so its count can be short.", "Energies are from the valence-band top, and states are counted down to −12 eV. A shell may have gaps between its marks, so its centre is a mean and needn't be a level. Weight in a distant band can pull a mark far out, and the centre too.", "The shares of the highest filled and the lowest empty state are means over any states that are degenerate with them. Those within 0.3 eV can differ, since a flatter band nearby can outweigh that state.", "The rest of the states lies in shells that aren't named, such as most elements' outer s, or in no orbital, as between the atoms."], "caution": "The crystal's structure or ground state is in some doubt; see the notes after the results.", "structure": {"cell": {"a": 7.921, "b": 5.795, "c": 16.715, "beta": 97.81}, "sites": [["C", "2a", 0.0209, 0, 0.13], ["C", "2a", 0.0288, 0.7861, 0.1786], ["C", "2a", 0.1102, 0.2689, 0.5996], ["C", "2a", 0.1076, 0.225, 0.7841], ["C", "2a", 0.1425, 0.3196, 0.5232], ["C", "2a", 0.1442, 0.6192, 0.8897], ["C", "2a", 0.1566, 0.8089, 0.9412], ["C", "2a", 0.1642, 0.0552, 0.6352], ["C", "2a", 0.1904, 0.652, 0.186], ["C", "2a", 0.2263, 0.1599, 0.4781], ["C", "2a", 0.2492, 0.8969, 0.5939], ["C", "2a", 0.2577, 0.2071, 0.3986], ["C", "2a", 0.2728, 0.3528, 0.797], ["C", "2a", 0.2802, 0.9443, 0.5143], ["C", "2a", 0.2859, 0.5501, 0.8538], ["C", "2a", 0.3087, 0.9304, 0.9566], ["C", "2a", 0.339, 0.048, 0.3561], ["C", "2a", 0.3643, 0.7849, 0.4693], ["C", "2a", 0.3933, 0.8355, 0.3919], ["C", "2a", 0.4377, 0.6734, 0.8688], ["C", "2a", 0.4489, 0.8632, 0.9201], ["H", "2a", 0.0396, 0.3894, 0.6322], ["H", "2a", 0.0458, 0.8607, 0.9682], ["H", "2a", 0.1007, 0.4829, 0.4956], ["H", "2a", 0.1754, 0.5003, 0.1465], ["H", "2a", 0.2231, 0.5865, 0.2475], ["H", "2a", 0.2168, 0.3718, 0.3719], ["H", "2a", 0.2944, 0.7567, 0.1697], ["H", "2a", 0.2918, 0.7337, 0.6216], ["H", "2a", 0.317, 0.0766, 0.9971], ["H", "2a", 0.3637, 0.0853, 0.2952], ["H", "2a", 0.4065, 0.6223, 0.4971], ["H", "2a", 0.4329, 0.4595, 0.0681], ["H", "2a", 0.4608, 0.7141, 0.3584], ["H", "2a", 0.4536, 0.1191, 0.1593], ["O", "2a", 0.1508, 0.0811, 0.1083], ["O", "2a", 0.3941, 0.2934, 0.764], ["S", "2a", 0.0994, 0.9704, 0.7276]], "relaxed_in": "r²SCAN+rVV10", "starting_structure": "a measured one from the Crystallography Open Database"}, "values": {"filled_shells": {"C 2p": {"electrons_per_atom": 2.7, "centre_eV": -5.1, "lower_mark_eV": -9.5, "upper_mark_eV": -1.5}, "H 1s": {"electrons_per_atom": 0.7, "centre_eV": -5.85, "lower_mark_eV": -9.8, "upper_mark_eV": -3.3}, "O 2p": {"electrons_per_atom": 4.5, "centre_eV": -3.99, "lower_mark_eV": -7.2, "upper_mark_eV": -1.3}, "S 3p": {"electrons_per_atom": 3.9, "centre_eV": -3.21, "lower_mark_eV": -7.4, "upper_mark_eV": -0.3}}, "shares_within_0.3_eV_of_the_valence_band_top_percent": {"C 2p": 74, "S 3p": 21, "O 2p": 2, "H 1s": 1, "the rest": 2}, "shares_within_0.3_eV_of_the_conduction_band_bottom_percent": {"C 2p": 62, "O 2p": 31, "S 3p": 4, "H 1s": 1, "the rest": 3}, "shares_of_the_highest_filled_state_percent": {"C 2p": 68, "S 3p": 27, "O 2p": 3, "H 1s": 1, "the rest": 2}, "shares_of_the_lowest_empty_state_percent": {"C 2p": 62, "O 2p": 30, "S 3p": 4, "H 1s": 1, "the rest": 2}}, "ground_state": {"method": "r²SCAN+rVV10", "program": "our DFT code", "energy_above_hull_meV_per_atom": 199, "magnetic_order": "none"}, "notes_on_the_results": {"notes": ["The remaining notes are on the crystal's structure and ground state.", "In our tests on crystals of molecules, so narrow a gap in r²SCAN+rVV10 was typically 25 to 40% narrower than HSE06's, which may itself be too narrow."]}, "run_times": {"this_property": ["Our DFT code, r²SCAN+rVV10 single point with density of states (76 atoms, 60 k-points, 280-point k-mesh for the density of states): 7.1 min on 16 vCPUs (Intel Xeon)."]}}